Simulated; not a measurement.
{"material": "amorphous Sc₀.₆Y₀.₄O₁.₅ on GaN", "family": "amorphous insulators on GaN and silicon carbide", "design": {"channel": "GaN", "host": "Sc", "guest": "Y", "share": 0.4, "nitrogen": 0}, "what": "one periodic stack of amorphous Sc₀.₆Y₀.₄O₁.₅ and GaN(0001), with two interfaces", "formula": "Ga120Sc25Y17H18N120O72", "method": "Quenched from the melt with the learned potential PET-MAD, and partly relaxed in r²SCAN with the channel's inner planes held. The barriers use this stack's line-up, HSE06 edges for the channel, and dielectric-dependent PBE0 edges for the vibrating glass. The channel is two mirrored halves, whose backs are capped with hydrogen and face each other across a gap.", "check_against_measurements": {"summary": "Barriers for holes were compared with 18 photoemission values from three groups, mostly of simple oxides on GaN. A change of insulator within one group's values was 0.63 eV off, against 1.03 eV for predicting no change, but among the metal oxides alone it was hardly better than predicting no change. Barriers for electrons failed the same check (1.6 eV off, no better than no change), and oxynitrides, the interface's own dipole and the other properties are unchecked.", "properties": {"barrier for holes": {"bar": "missed, with an error in a change of 0.63 eV, where 0.5 was allowed and predicting no change gives 1.03", "least_change_taken_as_resolved": "0.65 eV"}}, "failed": {"barrier for electrons": "an error in a change of 1.63 eV, against a bar of 0.50 and 1.60 for predicting no change"}}, "known_limit": "Against 12 measured cases on GaN and SiC, ten of this method's conduction edges were within about 0.8 eV, as often high as low. MgO's was about 3 eV too low, and that of an oxide of Al and Ti 1.5 eV too high. So a change in the barrier for electrons between insulators was no better than predicting none.", "caveats": ["By our own rule, a cell is partly crystallised if its cations' strongest Bragg peak is over half a perfect crystal's. Glassy ones have 0.15 to 0.4 of it, and some lie between.", "The hybrid's gaps of these glasses can miss those of real films by about 2 eV either way. Silica's is 9.9 eV against a measured 8.9 (Afanas'ev and Stesmans, 2000), and MgO's barriers on GaN are 2.3 eV for holes and 0.1 for electrons, against a measured 1.2 and 2.8 (Supardan and colleagues, 2019)."], "quench_ps": 13.8, "partly_crystallised": false, "strongest_bragg_peak_of_the_cations": 0.272, "barriers_ev": {"electrons": 1.496, "holes": 1.16}, "r2scan_gap_at_one_k_point_ev": 2.216, "largest_force_left_ev_angstrom": 0.099, "structure_from_learned_potential": {"lattice_angstrom": [[9.567, 5.524, 0.0], [-9.567, 5.524, 0.0], [0.0, 0.0, 47.31]], "sites_fractional": [["Ga", 0.9988, 0.4991, 0.5858], ["Ga", 0.1665, 0.8327, 0.5928], ["Ga", 0.9964, 0.9953, 0.5906], ["Ga", 0.1669, 0.3311, 0.5927], ["Ga", 0.3342, 0.6629, 0.5945], ["Ga", 0.3313, 0.1638, 0.5927], ["Ga", 0.5037, 0.4988, 0.5952], ["Ga", 0.6626, 0.8294, 0.5936], ["Ga", 0.4989, 0.999, 0.594], ["Ga", 0.666, 0.3319, 0.5951], ["Ga", 0.8332, 0.6667, 0.5903], ["Ga", 0.8286, 0.1661, 0.5926], ["N", 0.168, 0.665, 0.5797], ["N", 0.333, 0.9976, 0.5791], ["N", 0.1638, 0.1639, 0.5787], ["N", 0.3358, 0.4973, 0.5801], ["N", 0.4968, 0.8316, 0.5799], ["N", 0.5006, 0.3321, 0.5805], ["N", 0.6645, 0.6648, 0.5792], ["N", 0.8297, 0.999, 0.5792], ["N", 0.6632, 0.1668, 0.5795], ["N", 0.8306, 0.496, 0.5785], ["N", 0.001, 0.8316, 0.5779], ["N", 0.9991, 0.3316, 0.5794], ["Ga", 0.1692, 0.6685, 0.5376], ["Ga", 0.334, 0.0002, 0.5383], ["Ga", 0.1668, 0.1663, 0.5379], ["Ga", 0.3345, 0.5, 0.5388], ["Ga", 0.4998, 0.8336, 0.5387], ["Ga", 0.5002, 0.3336, 0.5389], ["Ga", 0.6652, 0.6664, 0.5382], ["Ga", 0.8322, 0.9993, 0.5381], ["Ga", 0.6655, 0.1667, 0.5385], ["Ga", 0.831, 0.4987, 0.5371], ["Ga", 0.0007, 0.8335, 0.5373], ["Ga", 0.0, 0.3312, 0.5374], ["N", 0.0, 0.5, 0.5246], ["N", 0.1667, 0.8333, 0.5246], ["N", 0.0, 0.0, 0.5246], ["N", 0.1667, 0.3333, 0.5246], ["N", 0.3333, 0.6667, 0.5246], ["N", 0.3333, 0.1667, 0.5246], ["N", 0.5, 0.5, 0.5246], ["N", 0.6667, 0.8333, 0.5246], ["N", 0.5, 0.0, 0.5246], ["N", 0.6667, 0.3333, 0.5246], ["N", 0.8333, 0.6667, 0.5246], ["N", 0.8333, 0.1667, 0.5246], ["Ga", 0.0, 0.5, 0.4833], ["Ga", 0.1667, 0.8333, 0.4833], ["Ga", 0.0, 0.0, 0.4833], ["Ga", 0.1667, 0.3333, 0.4833], ["Ga", 0.3333, 0.6667, 0.4833], ["Ga", 0.3333, 0.1667, 0.4833], ["Ga", 0.5, 0.5, 0.4833], ["Ga", 0.6667, 0.8333, 0.4833], ["Ga", 0.5, 0.0, 0.4833], ["Ga", 0.6667, 0.3333, 0.4833], ["Ga", 0.8333, 0.6667, 0.4833], ["Ga", 0.8333, 0.1667, 0.4833], ["N", 0.1667, 0.6667, 0.4697], ["N", 0.3333, 1.0, 0.4697], ["N", 0.1667, 0.1667, 0.4697], ["N", 0.3333, 0.5, 0.4697], ["N", 0.5, 0.8333, 0.4697], ["N", 0.5, 0.3333, 0.4697], ["N", 0.6667, 0.6667, 0.4697], ["N", 0.8333, 1.0, 0.4697], ["N", 0.6667, 0.1667, 0.4697], ["N", 0.8333, 0.5, 0.4697], ["N", 0.0, 0.8333, 0.4697], ["N", 1.0, 0.3333, 0.4697], ["Ga", 0.1667, 0.6667, 0.4284], ["Ga", 0.3333, 1.0, 0.4284], ["Ga", 0.1667, 0.1667, 0.4284], ["Ga", 0.3333, 0.5, 0.4284], ["Ga", 0.5, 0.8333, 0.4284], ["Ga", 0.5, 0.3333, 0.4284], ["Ga", 0.6667, 0.6667, 0.4284], ["Ga", 0.8333, 1.0, 0.4284], ["Ga", 0.6667, 0.1667, 0.4284], ["Ga", 0.8333, 0.5, 0.4284], ["Ga", 0.0, 0.8333, 0.4284], ["Ga", 1.0, 0.3333, 0.4284], ["N", 0.0, 0.5, 0.4148], ["N", 0.1667, 0.8333, 0.4148], ["N", 0.0, 0.0, 0.4148], ["N", 0.1667, 0.3333, 0.4148], ["N", 0.3333, 0.6667, 0.4148], ["N", 0.3333, 0.1667, 0.4148], ["N", 0.5, 0.5, 0.4148], ["N", 0.6667, 0.8333, 0.4148], ["N", 0.5, 0.0, 0.4148], ["N", 0.6667, 0.3333, 0.4148], ["N", 0.8333, 0.6667, 0.4148], ["N", 0.8333, 0.1667, 0.4148], ["Ga", 0.0, 0.5, 0.3735], ["Ga", 0.1667, 0.8333, 0.3735], ["Ga", 0.0, 0.0, 0.3735], ["Ga", 0.1667, 0.3333, 0.3735], ["Ga", 0.3333, 0.6667, 0.3735], ["Ga", 0.3333, 0.1667, 0.3735], ["Ga", 0.5, 0.5, 0.3735], ["Ga", 0.6667, 0.8333, 0.3735], ["Ga", 0.5, 0.0, 0.3735], ["Ga", 0.6667, 0.3333, 0.3735], ["Ga", 0.8333, 0.6667, 0.3735], ["Ga", 0.8333, 0.1667, 0.3735], ["N", 0.1667, 0.6667, 0.3599], ["N", 0.3333, 1.0, 0.3599], ["N", 0.1667, 0.1667, 0.3599], ["N", 0.3333, 0.5, 0.3599], ["N", 0.5, 0.8333, 0.3599], ["N", 0.5, 0.3333, 0.3599], ["N", 0.6667, 0.6667, 0.3599], ["N", 0.8333, 1.0, 0.3599], ["N", 0.6667, 0.1667, 0.3599], ["N", 0.8333, 0.5, 0.3599], ["N", 0.0, 0.8333, 0.3599], ["N", 1.0, 0.3333, 0.3599], ["H", 0.3333, 1.0, 0.3384], ["H", 0.1667, 0.1667, 0.3384], ["H", 0.3333, 0.5, 0.3384], ["H", 0.5, 0.8333, 0.3384], ["H", 0.6667, 0.6667, 0.3384], ["H", 0.6667, 0.1667, 0.3384], ["H", 0.8333, 0.5, 0.3384], ["H", 0.0, 0.8333, 0.3384], ["H", 1.0, 0.3333, 0.3384], ["Ga", 0.0027, 0.5015, 0.9976], ["Ga", 0.168, 0.8332, 0.998], ["Ga", 0.0027, 0.0021, 0.0012], ["Ga", 0.1687, 0.3366, 0.0], ["Ga", 0.333, 0.6649, 0.0003], ["Ga", 0.3367, 0.1673, 0.9996], ["Ga", 0.5041, 0.4983, 0.002], ["Ga", 0.6636, 0.8277, 0.001], ["Ga", 0.4957, 0.9935, 0.0013], ["Ga", 0.6719, 0.3346, 0.0004], ["Ga", 0.8347, 0.6657, 0.9993], ["Ga", 0.8364, 0.1672, 0.0004], ["N", 0.1669, 0.6676, 0.0129], ["N", 0.3313, 0.9985, 0.0133], ["N", 0.1696, 0.1691, 0.0134], ["N", 0.3362, 0.5004, 0.0139], ["N", 0.4992, 0.8303, 0.0144], ["N", 0.5035, 0.3307, 0.0142], ["N", 0.6711, 0.6664, 0.0144], ["N", 0.8329, 0.9976, 0.0135], ["N", 0.6654, 0.1632, 0.0131], ["N", 0.8372, 0.501, 0.0132], ["N", 0.0028, 0.8339, 0.0128], ["N", 0.0008, 0.3351, 0.0133], ["Ga", 0.1662, 0.6668, 0.0542], ["Ga", 0.3324, 0.9995, 0.0546], ["Ga", 0.1675, 0.1674, 0.0547], ["Ga", 0.3336, 0.5002, 0.055], ["Ga", 0.4998, 0.8327, 0.0553], ["Ga", 0.5005, 0.3325, 0.0551], ["Ga", 0.6679, 0.6669, 0.0552], ["Ga", 0.8332, 0.9997, 0.0549], ["Ga", 0.6665, 0.1663, 0.0547], ["Ga", 0.8344, 0.5004, 0.0544], ["Ga", 0.0007, 0.833, 0.0544], ["Ga", 0.0002, 0.3342, 0.0545], ["N", 0.0, 0.5, 0.0684], ["N", 0.1667, 0.8333, 0.0684], ["N", 0.0, 0.0, 0.0684], ["N", 0.1667, 0.3333, 0.0684], ["N", 0.3333, 0.6667, 0.0684], ["N", 0.3333, 0.1667, 0.0684], ["N", 0.5, 0.5, 0.0684], ["N", 0.6667, 0.8333, 0.0684], ["N", 0.5, 0.0, 0.0684], ["N", 0.6667, 0.3333, 0.0684], ["N", 0.8333, 0.6667, 0.0684], ["N", 0.8333, 0.1667, 0.0684], ["Ga", 0.0, 0.5, 0.1098], ["Ga", 0.1667, 0.8333, 0.1098], ["Ga", 0.0, 0.0, 0.1098], ["Ga", 0.1667, 0.3333, 0.1098], ["Ga", 0.3333, 0.6667, 0.1098], ["Ga", 0.3333, 0.1667, 0.1098], ["Ga", 0.5, 0.5, 0.1098], ["Ga", 0.6667, 0.8333, 0.1098], ["Ga", 0.5, 0.0, 0.1098], ["Ga", 0.6667, 0.3333, 0.1098], ["Ga", 0.8333, 0.6667, 0.1098], ["Ga", 0.8333, 0.1667, 0.1098], ["N", 0.1667, 0.6667, 0.1233], ["N", 0.3333, 1.0, 0.1233], ["N", 0.1667, 0.1667, 0.1233], ["N", 0.3333, 0.5, 0.1233], ["N", 0.5, 0.8333, 0.1233], ["N", 0.5, 0.3333, 0.1233], ["N", 0.6667, 0.6667, 0.1233], ["N", 0.8333, 1.0, 0.1233], ["N", 0.6667, 0.1667, 0.1233], ["N", 0.8333, 0.5, 0.1233], ["N", 0.0, 0.8333, 0.1233], ["N", 1.0, 0.3333, 0.1233], ["Ga", 0.1667, 0.6667, 0.1647], ["Ga", 0.3333, 1.0, 0.1647], ["Ga", 0.1667, 0.1667, 0.1647], ["Ga", 0.3333, 0.5, 0.1647], ["Ga", 0.5, 0.8333, 0.1647], ["Ga", 0.5, 0.3333, 0.1647], ["Ga", 0.6667, 0.6667, 0.1647], ["Ga", 0.8333, 1.0, 0.1647], ["Ga", 0.6667, 0.1667, 0.1647], ["Ga", 0.8333, 0.5, 0.1647], ["Ga", 0.0, 0.8333, 0.1647], ["Ga", 1.0, 0.3333, 0.1647], ["N", 0.0, 0.5, 0.1782], ["N", 0.1667, 0.8333, 0.1782], ["N", 0.0, 0.0, 0.1782], ["N", 0.1667, 0.3333, 0.1782], ["N", 0.3333, 0.6667, 0.1782], ["N", 0.3333, 0.1667, 0.1782], ["N", 0.5, 0.5, 0.1782], ["N", 0.6667, 0.8333, 0.1782], ["N", 0.5, 0.0, 0.1782], ["N", 0.6667, 0.3333, 0.1782], ["N", 0.8333, 0.6667, 0.1782], ["N", 0.8333, 0.1667, 0.1782], ["Ga", 0.0, 0.5, 0.2196], ["Ga", 0.1667, 0.8333, 0.2196], ["Ga", 0.0, 0.0, 0.2196], ["Ga", 0.1667, 0.3333, 0.2196], ["Ga", 0.3333, 0.6667, 0.2196], ["Ga", 0.3333, 0.1667, 0.2196], ["Ga", 0.5, 0.5, 0.2196], ["Ga", 0.6667, 0.8333, 0.2196], ["Ga", 0.5, 0.0, 0.2196], ["Ga", 0.6667, 0.3333, 0.2196], ["Ga", 0.8333, 0.6667, 0.2196], ["Ga", 0.8333, 0.1667, 0.2196], ["N", 0.1667, 0.6667, 0.2331], ["N", 0.3333, 1.0, 0.2331], ["N", 0.1667, 0.1667, 0.2331], ["N", 0.3333, 0.5, 0.2331], ["N", 0.5, 0.8333, 0.2331], ["N", 0.5, 0.3333, 0.2331], ["N", 0.6667, 0.6667, 0.2331], ["N", 0.8333, 1.0, 0.2331], ["N", 0.6667, 0.1667, 0.2331], ["N", 0.8333, 0.5, 0.2331], ["N", 0.0, 0.8333, 0.2331], ["N", 1.0, 0.3333, 0.2331], ["H", 0.3333, 1.0, 0.2547], ["H", 0.1667, 0.1667, 0.2547], ["H", 0.3333, 0.5, 0.2547], ["H", 0.5, 0.8333, 0.2547], ["H", 0.6667, 0.6667, 0.2547], ["H", 0.6667, 0.1667, 0.2547], ["H", 0.8333, 0.5, 0.2547], ["H", 0.0, 0.8333, 0.2547], ["H", 1.0, 0.3333, 0.2547], ["O", 0.6738, 0.5975, 0.8408], ["Sc", 0.6453, 0.1326, 0.9443], ["Y", 0.4664, 0.4523, 0.8728], ["O", 0.4948, 0.006, 0.6332], ["Sc", 0.4987, 0.1142, 0.8764], ["O", 0.0113, 0.5088, 0.9587], ["O", 0.3143, 0.6509, 0.9084], ["Sc", 0.5689, 0.6744, 0.8182], ["O", 0.6598, 0.8342, 0.6322], ["O", 0.3116, 0.0637, 0.7861], ["O", 0.9391, 0.4098, 0.9038], ["O", 0.0479, 0.8896, 0.7355], ["Sc", 0.128, 0.0151, 0.7703], ["O", 0.3315, 0.6671, 0.9611], ["Y", 0.4632, 0.7731, 0.8744], ["O", 0.9617, 0.0784, 0.6813], ["O", 0.6424, 0.4298, 0.6937], ["Sc", 0.4099, 0.2608, 0.7633], ["Y", 0.5176, 0.341, 0.936], ["O", 0.3382, 0.6469, 0.6327], ["O", 0.5262, 0.5005, 0.9639], ["O", 0.0023, 0.0061, 0.9614], ["Sc", 0.4351, 0.2919, 0.7018], ["Y", 0.8513, 0.508, 0.9296], ["O", 0.1819, 0.0597, 0.8993], ["O", 0.206, 0.2301, 0.7767], ["Y", 0.482, 0.8132, 0.6626], ["Sc", 0.8613, 0.9765, 0.8284], ["O", 0.6873, 0.3488, 0.6342], ["O", 0.8648, 0.4205, 0.8117], ["O", 0.5143, 0.2894, 0.8552], ["Sc", 0.3263, 0.8233, 0.9379], ["O", 0.8838, 0.5386, 0.744], ["O", 0.6728, 0.5093, 0.9038], ["O", 0.2955, 0.1248, 0.7287], ["O", 0.2692, 0.2799, 0.6827], ["Y", 0.3427, 0.4799, 0.6576], ["O", 0.976, 0.0, 0.7945], ["O", 0.4446, 0.6369, 0.691], ["O", 0.8452, 0.66, 0.6282], ["O", 0.1621, 0.8286, 0.6314], ["Sc", 0.0957, 0.1395, 0.8706], ["O", 0.6955, 0.0227, 0.9151], ["O", 0.4506, 0.4121, 0.7355], ["O", 0.4015, 0.5814, 0.8434], ["O", 0.9305, 0.1602, 0.8489], ["O", 0.166, 0.3193, 0.6312], ["Sc", 0.742, 0.3669, 0.7213], ["Sc", 0.6657, 0.1814, 0.6585], ["O", 0.3062, 0.1427, 0.6308], ["Sc", 0.9951, 0.8141, 0.6522], ["O", 0.2532, 0.2617, 0.8435], ["Sc", 0.8039, 0.9704, 0.9425], ["Sc", 0.9488, 0.4467, 0.7739], ["Y", 0.8095, 0.1006, 0.7136], ["O", 0.984, 0.7195, 0.9037], ["O", 0.5846, 0.2083, 0.9122], ["Y", 0.1608, 0.8853, 0.8777], ["Y", 0.4857, 0.6298, 0.9371], ["O", 0.6876, 0.332, 0.961], ["Sc", 0.9913, 0.1824, 0.7752], ["Sc", 0.101, 0.0625, 0.7099], ["O", 0.839, 0.2668, 0.7517], ["Sc", 0.7028, 0.5221, 0.6555], ["O", 0.8226, 0.1494, 0.9616], ["Sc", 0.7872, 0.2144, 0.8256], ["Sc", 0.8774, 0.7085, 0.7249], ["O", 0.9768, 0.9267, 0.8561], ["Sc", 0.8187, 0.0061, 0.6492], ["Y", 0.2835, 0.4167, 0.8046], ["O", 0.1475, 0.9836, 0.6749], ["O", 0.3252, 0.0084, 0.8482], ["Y", 0.4157, 0.0053, 0.7199], ["O", 0.4791, 0.9755, 0.9616], ["O", 0.3653, 0.3873, 0.9133], ["O", 0.7921, 0.2707, 0.6928], ["O", 0.6099, 0.196, 0.8059], ["O", 0.17, 0.346, 0.9613], ["O", 0.5248, 0.4997, 0.6348], ["Sc", 0.6512, 0.1269, 0.77], ["O", 0.0542, 0.2288, 0.904], ["O", 0.7228, 0.7267, 0.7367], ["Y", 0.7896, 0.7237, 0.8833], ["O", 0.5917, 0.9884, 0.7385], ["O", 0.8682, 0.8807, 0.9151], ["O", 0.8131, 0.1648, 0.6311], ["O", 0.8713, 0.69, 0.6825], ["Y", 0.5091, 0.6282, 0.7362], ["Y", 0.6638, 0.4113, 0.8219], ["O", 0.3683, 0.9076, 0.896], ["O", 0.9878, 0.1102, 0.7377], ["O", 0.9794, 0.9774, 0.6299], ["O", 0.3438, 0.1802, 0.9607], ["O", 0.5681, 0.2291, 0.744], ["O", 0.6562, 0.8525, 0.8382], ["O", 0.3422, 0.8673, 0.6849], ["O", 0.6752, 0.002, 0.6769], ["O", 0.1732, 0.8399, 0.9575], ["O", 0.4806, 0.1458, 0.6829], ["Sc", 0.1475, 0.1487, 0.651], ["O", 0.8585, 0.6721, 0.9604], ["Y", 0.8468, 0.1981, 0.8904], ["Y", 0.1296, 0.4598, 0.9287], ["Sc", 0.3219, 0.9917, 0.6551], ["O", 0.5738, 0.6864, 0.8932], ["O", 0.6743, 0.1431, 0.86], ["O", 0.0881, 0.3938, 0.7858], ["Y", 0.1782, 0.1852, 0.9368], ["Sc", 0.9953, 0.8357, 0.9399], ["O", 0.471, 0.3668, 0.8009], ["Sc", 0.3575, 0.165, 0.8245], ["O", 0.6496, 0.8117, 0.9619], ["O", 0.4504, 0.6104, 0.7831], ["O", 0.7947, 0.0946, 0.7959]]}, "structure_after_r2scan": {"lattice_angstrom": [[9.567, 5.524, 0.0], [-9.567, 5.524, 0.0], [0.0, 0.0, 47.31]], "sites_fractional": [["Ga", 0.9992, 0.4998, 0.5862], ["Ga", 0.1668, 0.8333, 0.5932], ["Ga", 0.9965, 0.996, 0.5909], ["Ga", 0.1672, 0.332, 0.5928], ["Ga", 0.3346, 0.664, 0.5947], ["Ga", 0.3316, 0.1645, 0.593], ["Ga", 0.504, 0.4995, 0.5955], ["Ga", 0.6629, 0.8301, 0.594], ["Ga", 0.4991, 0.9998, 0.5943], ["Ga", 0.6665, 0.3331, 0.5953], ["Ga", 0.8337, 0.6671, 0.5906], ["Ga", 0.8287, 0.1671, 0.5928], ["N", 0.1685, 0.666, 0.5798], ["N", 0.3333, 0.9984, 0.5794], ["N", 0.1643, 0.1646, 0.5789], ["N", 0.3364, 0.4986, 0.5803], ["N", 0.4975, 0.8327, 0.5801], ["N", 0.5008, 0.3329, 0.5806], ["N", 0.665, 0.6656, 0.5795], ["N", 0.8299, 0.9997, 0.5795], ["N", 0.6634, 0.1676, 0.5798], ["N", 0.831, 0.4967, 0.5787], ["N", 0.0015, 0.8325, 0.5782], ["N", 0.9993, 0.3321, 0.5795], ["Ga", 0.1692, 0.6687, 0.5378], ["Ga", 0.3341, 0.0003, 0.5385], ["Ga", 0.1669, 0.1664, 0.5381], ["Ga", 0.3348, 0.5003, 0.5389], ["Ga", 0.4999, 0.8338, 0.5389], ["Ga", 0.5002, 0.3337, 0.5391], ["Ga", 0.6652, 0.6665, 0.5384], ["Ga", 0.8322, 0.9994, 0.5383], ["Ga", 0.6653, 0.1667, 0.5387], ["Ga", 0.831, 0.4989, 0.5373], ["Ga", 0.0008, 0.8336, 0.5376], ["Ga", 0.0, 0.3313, 0.5376], ["N", 0.0, 0.5, 0.5246], ["N", 0.1667, 0.8333, 0.5246], ["N", 0.0, 0.0, 0.5246], ["N", 0.1667, 0.3333, 0.5246], ["N", 0.3333, 0.6667, 0.5246], ["N", 0.3333, 0.1667, 0.5246], ["N", 0.5, 0.5, 0.5246], ["N", 0.6667, 0.8333, 0.5246], ["N", 0.5, 0.0, 0.5246], ["N", 0.6667, 0.3333, 0.5246], ["N", 0.8333, 0.6667, 0.5246], ["N", 0.8333, 0.1667, 0.5246], ["Ga", 0.0, 0.5, 0.4833], ["Ga", 0.1667, 0.8333, 0.4833], ["Ga", 0.0, 0.0, 0.4833], ["Ga", 0.1667, 0.3333, 0.4833], ["Ga", 0.3333, 0.6667, 0.4833], ["Ga", 0.3333, 0.1667, 0.4833], ["Ga", 0.5, 0.5, 0.4833], ["Ga", 0.6667, 0.8333, 0.4833], ["Ga", 0.5, 0.0, 0.4833], ["Ga", 0.6667, 0.3333, 0.4833], ["Ga", 0.8333, 0.6667, 0.4833], ["Ga", 0.8333, 0.1667, 0.4833], ["N", 0.1667, 0.6667, 0.4697], ["N", 0.3333, 1.0, 0.4697], ["N", 0.1667, 0.1667, 0.4697], ["N", 0.3333, 0.5, 0.4697], ["N", 0.5, 0.8333, 0.4697], ["N", 0.5, 0.3333, 0.4697], ["N", 0.6667, 0.6667, 0.4697], ["N", 0.8333, 1.0, 0.4697], ["N", 0.6667, 0.1667, 0.4697], ["N", 0.8333, 0.5, 0.4697], ["N", 0.0, 0.8333, 0.4697], ["N", 1.0, 0.3333, 0.4697], ["Ga", 0.1667, 0.6667, 0.4284], ["Ga", 0.3333, 1.0, 0.4284], ["Ga", 0.1667, 0.1667, 0.4284], ["Ga", 0.3333, 0.5, 0.4284], ["Ga", 0.5, 0.8333, 0.4284], ["Ga", 0.5, 0.3333, 0.4284], ["Ga", 0.6667, 0.6667, 0.4284], ["Ga", 0.8333, 1.0, 0.4284], ["Ga", 0.6667, 0.1667, 0.4284], ["Ga", 0.8333, 0.5, 0.4284], ["Ga", 0.0, 0.8333, 0.4284], ["Ga", 1.0, 0.3333, 0.4284], ["N", 0.0, 0.5, 0.4148], ["N", 0.1667, 0.8333, 0.4148], ["N", 0.0, 0.0, 0.4148], ["N", 0.1667, 0.3333, 0.4148], ["N", 0.3333, 0.6667, 0.4148], ["N", 0.3333, 0.1667, 0.4148], ["N", 0.5, 0.5, 0.4148], ["N", 0.6667, 0.8333, 0.4148], ["N", 0.5, 0.0, 0.4148], ["N", 0.6667, 0.3333, 0.4148], ["N", 0.8333, 0.6667, 0.4148], ["N", 0.8333, 0.1667, 0.4148], ["Ga", 0.0, 0.5, 0.3735], ["Ga", 0.1667, 0.8333, 0.3735], ["Ga", 0.0, 0.0, 0.3735], ["Ga", 0.1667, 0.3333, 0.3735], ["Ga", 0.3333, 0.6667, 0.3735], ["Ga", 0.3333, 0.1667, 0.3735], ["Ga", 0.5, 0.5, 0.3735], ["Ga", 0.6667, 0.8333, 0.3735], ["Ga", 0.5, 0.0, 0.3735], ["Ga", 0.6667, 0.3333, 0.3735], ["Ga", 0.8333, 0.6667, 0.3735], ["Ga", 0.8333, 0.1667, 0.3735], ["N", 0.1667, 0.6667, 0.3599], ["N", 0.3333, 1.0, 0.3599], ["N", 0.1667, 0.1667, 0.3599], ["N", 0.3333, 0.5, 0.3599], ["N", 0.5, 0.8333, 0.3599], ["N", 0.5, 0.3333, 0.3599], ["N", 0.6667, 0.6667, 0.3599], ["N", 0.8333, 1.0, 0.3599], ["N", 0.6667, 0.1667, 0.3599], ["N", 0.8333, 0.5, 0.3599], ["N", 0.0, 0.8333, 0.3599], ["N", 1.0, 0.3333, 0.3599], ["H", 0.3333, 1.0, 0.3384], ["H", 0.1667, 0.1667, 0.3384], ["H", 0.3333, 0.5, 0.3384], ["H", 0.5, 0.8333, 0.3384], ["H", 0.6667, 0.6667, 0.3384], ["H", 0.6667, 0.1667, 0.3384], ["H", 0.8333, 0.5, 0.3384], ["H", 0.0, 0.8333, 0.3384], ["H", 1.0, 0.3333, 0.3384], ["Ga", 0.0023, 0.5036, 0.9979], ["Ga", 0.1675, 0.8353, 0.9981], ["Ga", 0.002, 0.0041, 0.0013], ["Ga", 0.1679, 0.3388, 0.0002], ["Ga", 0.3324, 0.6674, 0.0003], ["Ga", 0.3361, 0.1696, 0.9996], ["Ga", 0.5034, 0.5008, 0.0021], ["Ga", 0.6635, 0.8301, 0.0011], ["Ga", 0.4955, 0.9957, 0.0013], ["Ga", 0.6712, 0.3368, 0.0003], ["Ga", 0.8345, 0.668, 0.9995], ["Ga", 0.8352, 0.1692, 0.0004], ["N", 0.1666, 0.6698, 0.013], ["N", 0.3312, 0.0006, 0.0133], ["N", 0.1691, 0.1711, 0.0134], ["N", 0.3355, 0.5028, 0.014], ["N", 0.499, 0.8325, 0.0144], ["N", 0.5032, 0.333, 0.0141], ["N", 0.6708, 0.6687, 0.0145], ["N", 0.8325, 0.9999, 0.0136], ["N", 0.6648, 0.1655, 0.0132], ["N", 0.8367, 0.5029, 0.0133], ["N", 0.0027, 0.8362, 0.013], ["N", 1.0, 0.3368, 0.0134], ["Ga", 0.1662, 0.6671, 0.0542], ["Ga", 0.3323, 0.9998, 0.0546], ["Ga", 0.1674, 0.1677, 0.0547], ["Ga", 0.3334, 0.5005, 0.0549], ["Ga", 0.4997, 0.8329, 0.0552], ["Ga", 0.5005, 0.3328, 0.055], ["Ga", 0.6679, 0.6671, 0.0552], ["Ga", 0.8331, 1.0, 0.0548], ["Ga", 0.6663, 0.1666, 0.0546], ["Ga", 0.8343, 0.5006, 0.0544], ["Ga", 0.0007, 0.8334, 0.0544], ["Ga", 0.0001, 0.3344, 0.0545], ["N", 0.0, 0.5, 0.0684], ["N", 0.1667, 0.8333, 0.0684], ["N", 0.0, 0.0, 0.0684], ["N", 0.1667, 0.3333, 0.0684], ["N", 0.3333, 0.6667, 0.0684], ["N", 0.3333, 0.1667, 0.0684], ["N", 0.5, 0.5, 0.0684], ["N", 0.6667, 0.8333, 0.0684], ["N", 0.5, 0.0, 0.0684], ["N", 0.6667, 0.3333, 0.0684], ["N", 0.8333, 0.6667, 0.0684], ["N", 0.8333, 0.1667, 0.0684], ["Ga", 0.0, 0.5, 0.1098], ["Ga", 0.1667, 0.8333, 0.1098], ["Ga", 0.0, 0.0, 0.1098], ["Ga", 0.1667, 0.3333, 0.1098], ["Ga", 0.3333, 0.6667, 0.1098], ["Ga", 0.3333, 0.1667, 0.1098], ["Ga", 0.5, 0.5, 0.1098], ["Ga", 0.6667, 0.8333, 0.1098], ["Ga", 0.5, 0.0, 0.1098], ["Ga", 0.6667, 0.3333, 0.1098], ["Ga", 0.8333, 0.6667, 0.1098], ["Ga", 0.8333, 0.1667, 0.1098], ["N", 0.1667, 0.6667, 0.1233], ["N", 0.3333, 1.0, 0.1233], ["N", 0.1667, 0.1667, 0.1233], ["N", 0.3333, 0.5, 0.1233], ["N", 0.5, 0.8333, 0.1233], ["N", 0.5, 0.3333, 0.1233], ["N", 0.6667, 0.6667, 0.1233], ["N", 0.8333, 1.0, 0.1233], ["N", 0.6667, 0.1667, 0.1233], ["N", 0.8333, 0.5, 0.1233], ["N", 0.0, 0.8333, 0.1233], ["N", 1.0, 0.3333, 0.1233], ["Ga", 0.1667, 0.6667, 0.1647], ["Ga", 0.3333, 1.0, 0.1647], ["Ga", 0.1667, 0.1667, 0.1647], ["Ga", 0.3333, 0.5, 0.1647], ["Ga", 0.5, 0.8333, 0.1647], ["Ga", 0.5, 0.3333, 0.1647], ["Ga", 0.6667, 0.6667, 0.1647], ["Ga", 0.8333, 1.0, 0.1647], ["Ga", 0.6667, 0.1667, 0.1647], ["Ga", 0.8333, 0.5, 0.1647], ["Ga", 0.0, 0.8333, 0.1647], ["Ga", 1.0, 0.3333, 0.1647], ["N", 0.0, 0.5, 0.1782], ["N", 0.1667, 0.8333, 0.1782], ["N", 0.0, 0.0, 0.1782], ["N", 0.1667, 0.3333, 0.1782], ["N", 0.3333, 0.6667, 0.1782], ["N", 0.3333, 0.1667, 0.1782], ["N", 0.5, 0.5, 0.1782], ["N", 0.6667, 0.8333, 0.1782], ["N", 0.5, 0.0, 0.1782], ["N", 0.6667, 0.3333, 0.1782], ["N", 0.8333, 0.6667, 0.1782], ["N", 0.8333, 0.1667, 0.1782], ["Ga", 0.0, 0.5, 0.2196], ["Ga", 0.1667, 0.8333, 0.2196], ["Ga", 0.0, 0.0, 0.2196], ["Ga", 0.1667, 0.3333, 0.2196], ["Ga", 0.3333, 0.6667, 0.2196], ["Ga", 0.3333, 0.1667, 0.2196], ["Ga", 0.5, 0.5, 0.2196], ["Ga", 0.6667, 0.8333, 0.2196], ["Ga", 0.5, 0.0, 0.2196], ["Ga", 0.6667, 0.3333, 0.2196], ["Ga", 0.8333, 0.6667, 0.2196], ["Ga", 0.8333, 0.1667, 0.2196], ["N", 0.1667, 0.6667, 0.2331], ["N", 0.3333, 1.0, 0.2331], ["N", 0.1667, 0.1667, 0.2331], ["N", 0.3333, 0.5, 0.2331], ["N", 0.5, 0.8333, 0.2331], ["N", 0.5, 0.3333, 0.2331], ["N", 0.6667, 0.6667, 0.2331], ["N", 0.8333, 1.0, 0.2331], ["N", 0.6667, 0.1667, 0.2331], ["N", 0.8333, 0.5, 0.2331], ["N", 0.0, 0.8333, 0.2331], ["N", 1.0, 0.3333, 0.2331], ["H", 0.3333, 1.0, 0.2547], ["H", 0.1667, 0.1667, 0.2547], ["H", 0.3333, 0.5, 0.2547], ["H", 0.5, 0.8333, 0.2547], ["H", 0.6667, 0.6667, 0.2547], ["H", 0.6667, 0.1667, 0.2547], ["H", 0.8333, 0.5, 0.2547], ["H", 0.0, 0.8333, 0.2547], ["H", 1.0, 0.3333, 0.2547], ["O", 0.6693, 0.6019, 0.8411], ["Sc", 0.6414, 0.1364, 0.9438], ["Y", 0.4626, 0.459, 0.8727], ["O", 0.4947, 0.0076, 0.6336], ["Sc", 0.4956, 0.12, 0.8758], ["O", 0.0102, 0.5126, 0.9591], ["O", 0.315, 0.6576, 0.9086], ["Sc", 0.5675, 0.681, 0.8184], ["O", 0.6603, 0.8367, 0.6325], ["O", 0.3091, 0.0716, 0.7865], ["O", 0.937, 0.4118, 0.9047], ["O", 0.0458, 0.8941, 0.7354], ["Sc", 0.1279, 0.0246, 0.7696], ["O", 0.3306, 0.6717, 0.9612], ["Y", 0.4619, 0.78, 0.8745], ["O", 0.9622, 0.0823, 0.6814], ["O", 0.6419, 0.4341, 0.694], ["Sc", 0.4108, 0.2671, 0.7637], ["Y", 0.5153, 0.3469, 0.9359], ["O", 0.3387, 0.6513, 0.633], ["O", 0.5231, 0.5051, 0.9641], ["O", 0.0002, 0.0094, 0.9616], ["Sc", 0.4349, 0.2962, 0.7021], ["Y", 0.8517, 0.5143, 0.9297], ["O", 0.18, 0.0662, 0.8992], ["O", 0.2064, 0.2399, 0.777], ["Y", 0.4828, 0.8163, 0.663], ["Sc", 0.86, 0.9839, 0.8281], ["O", 0.6861, 0.3508, 0.6344], ["O", 0.8647, 0.4306, 0.812], ["O", 0.5096, 0.2951, 0.8553], ["Sc", 0.3247, 0.8279, 0.9377], ["O", 0.8816, 0.5447, 0.7441], ["O", 0.6715, 0.5157, 0.9045], ["O", 0.2945, 0.1303, 0.7293], ["O", 0.268, 0.2831, 0.6829], ["Y", 0.3405, 0.4832, 0.6578], ["O", 0.9795, 0.0097, 0.795], ["O", 0.4436, 0.6391, 0.6912], ["O", 0.846, 0.6615, 0.6284], ["O", 0.1627, 0.8308, 0.6318], ["Sc", 0.0927, 0.1452, 0.8707], ["O", 0.692, 0.0264, 0.9148], ["O", 0.4514, 0.4172, 0.7358], ["O", 0.4003, 0.5898, 0.8433], ["O", 0.929, 0.1659, 0.8492], ["O", 0.1663, 0.322, 0.6312], ["Sc", 0.7419, 0.3717, 0.7214], ["Sc", 0.6655, 0.1842, 0.6587], ["O", 0.3072, 0.1454, 0.6311], ["Sc", 0.9949, 0.8166, 0.6524], ["O", 0.2508, 0.2727, 0.8442], ["Sc", 0.8018, 0.9752, 0.9423], ["Sc", 0.9479, 0.4549, 0.7741], ["Y", 0.8103, 0.1049, 0.7137], ["O", 0.9826, 0.7247, 0.904], ["O", 0.572, 0.2075, 0.9123], ["Y", 0.1572, 0.892, 0.8775], ["Y", 0.4856, 0.6353, 0.937], ["O", 0.6849, 0.3354, 0.9608], ["Sc", 0.9936, 0.1914, 0.7752], ["Sc", 0.1009, 0.0668, 0.7097], ["O", 0.8398, 0.2741, 0.752], ["Sc", 0.7019, 0.5255, 0.6556], ["O", 0.8178, 0.1516, 0.9618], ["Sc", 0.7895, 0.224, 0.8255], ["Sc", 0.8758, 0.7134, 0.7249], ["O", 0.9741, 0.9331, 0.8565], ["Sc", 0.8188, 0.0088, 0.6495], ["Y", 0.2822, 0.4262, 0.8047], ["O", 0.1476, 0.9864, 0.6751], ["O", 0.3204, 0.0164, 0.8482], ["Y", 0.4161, 0.0106, 0.7201], ["O", 0.4785, 0.9789, 0.9617], ["O", 0.3627, 0.3941, 0.9136], ["O", 0.7906, 0.2727, 0.6931], ["O", 0.6123, 0.2042, 0.8058], ["O", 0.167, 0.3493, 0.9616], ["O", 0.5231, 0.5017, 0.6351], ["Sc", 0.6524, 0.1332, 0.7701], ["O", 0.0515, 0.2325, 0.9043], ["O", 0.7227, 0.7334, 0.7375], ["Y", 0.7867, 0.7288, 0.8832], ["O", 0.592, 0.9945, 0.7387], ["O", 0.8664, 0.885, 0.9152], ["O", 0.813, 0.1669, 0.6314], ["O", 0.8684, 0.6951, 0.6826], ["Y", 0.5086, 0.6319, 0.7363], ["Y", 0.6612, 0.416, 0.8224], ["O", 0.3644, 0.9118, 0.8956], ["O", 0.9903, 0.1164, 0.738], ["O", 0.9797, 0.9803, 0.6302], ["O", 0.3418, 0.1855, 0.961], ["O", 0.5678, 0.2345, 0.744], ["O", 0.6552, 0.8589, 0.8386], ["O", 0.3429, 0.87, 0.6856], ["O", 0.676, 0.005, 0.6772], ["O", 0.1715, 0.8434, 0.9578], ["O", 0.4799, 0.1487, 0.6832], ["Sc", 0.1486, 0.1521, 0.651], ["O", 0.8574, 0.6764, 0.9607], ["Y", 0.8458, 0.2032, 0.8903], ["Y", 0.1302, 0.4656, 0.929], ["Sc", 0.322, 0.9937, 0.6555], ["O", 0.5715, 0.6916, 0.8932], ["O", 0.6763, 0.1565, 0.8601], ["O", 0.0864, 0.4019, 0.7865], ["Y", 0.1764, 0.19, 0.9368], ["Sc", 0.9934, 0.8397, 0.94], ["O", 0.4683, 0.3724, 0.8014], ["Sc", 0.3501, 0.1736, 0.8249], ["O", 0.6496, 0.8165, 0.9621], ["O", 0.4496, 0.6169, 0.7831], ["O", 0.7964, 0.1022, 0.7961]]}, "definitions": "The barrier for holes is the channel's valence edge less the insulator's, and that for electrons is the insulator's conduction edge less the channel's. By our own rule, the glass's valence edge passes over one filled level for every 20 anions, which in oxides usually puts it 0.2 to 0.7 eV under the highest, and with nitrogen can put it further. Its conduction edge passes over up to as many empty levels that are spread over fewer than ten atoms.", "run_times": ["r²SCAN and HSE06 on the channel's crystal (4 atoms): 11 s on 16 vCPUs (Intel Xeon).", "melt, quench and vibrations of the glass with PET-MAD, 6 runs (100 atoms): 2,386 to 2,491 s each on 4 vCPUs (AMD EPYC).", "r²SCAN relaxation of the glass in the DFT code, 6 runs (100 atoms): 140 to 402 s each on 16 vCPUs (AMD EPYC, Intel Xeon).", "levels of the glass in the DFT code, once with HSE06 and twice with dielectric-dependent PBE0, 6 runs (100 atoms): 221 to 456 s each on 16 vCPUs (AMD EPYC, Intel Xeon).", "melt and quench of the insulator on the channel with PET-MAD, 10 runs (282 atoms): 940 to 3,531 s each on 16 vCPUs (AMD EPYC, Intel Xeon).", "r²SCAN relaxation of the stack in the DFT code, 10 runs (372 atoms): 369 to 1,076 s each on 16 vCPUs (AMD EPYC, Intel Xeon)."]}